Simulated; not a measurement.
{"formula": "La2NiPd", "space_group": "Amm2", "property": "electric field gradients and quadrupole couplings", "method": {"name": "r²SCAN", "program": "our DFT code", "known_error": "In our tests on 74 crystals, 83 quadrupole couplings of various elements lay typically 10% from the measured ones, and within 25% four times in five, though small ones can be far off."}, "notes": ["The gradients are for atoms at rest. Vzz is the tensor's principal value of largest size. A coupling is the size of eQVzz/h, for the isotope's tabulated quadrupole moment Q (Stone, IAEA, INDC(NDS)-0833, 2021). A site's number counts its element's sites in the structure's order.", "The gradient at Pd is what is left of large parts that cancel. In our repeats of gradients over 0.3 × 10²¹ V/m² that passed our other checks, our DFT code's and VASP's sizes differed by over a quarter at 3 of 36 sites of Pd and 12 of 55 of Pt.", "The gradient at Ni is less sure than the known error says. In our repeats of gradients over 0.3 × 10²¹ V/m² that passed our other checks, our DFT code's and VASP's sizes differed by over a quarter at 17 of 48 sites of Ni and 12 of 44 of Ir, against 4% of all others."], "caution": "Some of these results are doubtful; see the notes after them.", "values": {"sites": {"La1": {"Vzz_1e21_V_per_m2": 3.53, "asymmetry": 0.82, "Vzz_axis": "along c (towards a neighbouring Ni)", "isotope": "139La", "quadrupole_coupling_size_MHz": 17.6, "highest_NQR_line_MHz": 3.5}, "La2": {"Vzz_1e21_V_per_m2": -2.45, "asymmetry": 0.99, "isotope": "139La", "quadrupole_coupling_size_MHz": 12.2, "highest_NQR_line_MHz": 2.34}, "Ni": {"Vzz_1e21_V_per_m2": 1.88, "asymmetry": 0.76, "isotope": "61Ni", "quadrupole_coupling_size_MHz": 7.35, "highest_NQR_line_MHz": 4.02}, "Pd": {"Vzz_1e21_V_per_m2": 6.82, "asymmetry": 0.86, "isotope": "105Pd", "quadrupole_coupling_size_MHz": 109, "highest_NQR_line_MHz": 29.5}}}, "structure": {"cell": {"a": 4.526, "b": 3.924, "c": 10.927}, "sites": [["La", "2a", 0, 0, 0], ["La", "2b", 0.5, 0, 0.27], ["Ni", "2a", 0, 0, 0.7196], ["Pd", "2b", 0.5, 0, 0.5548]], "relaxed_in": "r²SCAN", "starting_structure": "a calculated one from the Open Quantum Materials Database"}, "ground_state": {"method": "r²SCAN", "program": "our DFT code", "energy_above_hull_meV_per_atom": 19, "magnetic_order": "none"}, "notes_on_the_results": {"notes": ["At Ni and Pd, a coarser mesh of k-points may change the gradient by up to a quarter, or by 0.04 × 10²¹ V/m² where it is small.", "Where the asymmetry is near 1, Vzz's sign and axis say little."]}, "run_times": {"this_property": ["Our DFT code, r²SCAN single point with electric field gradients, 2 runs (4 atoms): 19 s (3,900 k-points) and 50 s (10,584 k-points) on 16 vCPUs (AMD EPYC)."]}}